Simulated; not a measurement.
{"formula": "NiV5(PO4)6", "space_group": "P1", "property": "electric field gradients and quadrupole couplings", "method": {"name": "r²SCAN+U (U = 2.4 eV on Ni and 1 eV on V)", "program": "our DFT code", "known_error": "In our tests on 74 crystals, none a known magnet or with a U, 83 quadrupole couplings lay typically 10% from the measured ones, but small ones can be far off, and in four salts with nearly degenerate d orbitals Fe's Mössbauer splittings were mostly 1.6 to 3 times too large."}, "notes": ["The gradients are for atoms at rest. Vzz is the tensor's principal value of largest size. A coupling is the size of eQVzz/h, for the isotope's tabulated quadrupole moment Q (Stone, IAEA, INDC(NDS)-0833, 2021). A site's number counts its element's sites in the structure's order.", "The gradient at Ni is less sure than the known error says. In our repeats of gradients over 0.3 × 10²¹ V/m² that passed our other checks, our DFT code's and VASP's sizes differed by over a quarter at 17 of 48 sites of Ni and 12 of 44 of Ir, against 4% of all others.", "The gradients are those of the magnetic state, whose order, uneven filling of the orbitals or slight distortion can give a site a gradient or an asymmetry that the structure's symmetry forbids. Where it makes a site's atoms differ, the largest is given. An NQR line leaves out the hyperfine field of that order, which would split it.", "The remaining notes are on the crystal's structure and ground state.", "In our tests on oxides, the gap in r²SCAN with a U missed measured ones by 0.5 eV on average, and was about as often too wide as too narrow.", "r²SCAN+U can choose the wrong magnetic order, or give one to a crystal that really has none.", "With a U, an order of the d orbitals can distort a crystal far more than it really does."], "caution": "Some of these results are doubtful; see the notes after them.", "structure": {"cell": {"a": 8.322, "b": 8.341, "c": 8.409, "alpha": 61.24, "beta": 61.39, "gamma": 61.6}, "sites": [["Ni", "1a", 0, 0, 0], ["V", "1a", 0.1412, 0.1411, 0.1425], ["V", "1a", 0.2851, 0.2812, 0.2845], ["V", "1a", 0.4967, 0.4975, 0.4997], ["V", "1a", 0.6409, 0.6386, 0.6423], ["V", "1a", 0.7863, 0.7848, 0.7869], ["P", "1a", 0.0961, 0.3922, 0.6886], ["P", "1a", 0.1871, 0.8924, 0.601], ["P", "1a", 0.3926, 0.6872, 0.1004], ["P", "1a", 0.5974, 0.184, 0.8934], ["P", "1a", 0.6877, 0.0977, 0.3948], ["P", "1a", 0.8924, 0.5975, 0.187], ["O", "1a", 0.0274, 0.8204, 0.6443], ["O", "1a", 0.0495, 0.3933, 0.1975], ["O", "1a", 0.092, 0.2392, 0.8872], ["O", "1a", 0.1338, 0.3267, 0.533], ["O", "1a", 0.1607, 0.9547, 0.7523], ["O", "1a", 0.1956, 0.0508, 0.3992], ["O", "1a", 0.2395, 0.888, 0.0942], ["O", "1a", 0.2547, 0.4731, 0.635], ["O", "1a", 0.3232, 0.5311, 0.1375], ["O", "1a", 0.3891, 0.7324, 0.5713], ["O", "1a", 0.3931, 0.1919, 0.05], ["O", "1a", 0.471, 0.6335, 0.2577], ["O", "1a", 0.5335, 0.1357, 0.3236], ["O", "1a", 0.5518, 0.7052, 0.9004], ["O", "1a", 0.5692, 0.3864, 0.7339], ["O", "1a", 0.6329, 0.255, 0.4739], ["O", "1a", 0.6427, 0.0252, 0.8219], ["O", "1a", 0.7068, 0.8959, 0.5524], ["O", "1a", 0.7322, 0.5682, 0.3886], ["O", "1a", 0.748, 0.1572, 0.9588], ["O", "1a", 0.8224, 0.6413, 0.0281], ["O", "1a", 0.888, 0.0955, 0.2404], ["O", "1a", 0.8941, 0.5526, 0.7078], ["O", "1a", 0.9574, 0.7489, 0.1606]], "relaxed_in": "r²SCAN+U (U = 2.4 eV on Ni and 1 eV on V)", "starting_structure": "a calculated one from the Materials Project"}, "values": {"sites": {"Ni": {"Vzz_1e21_V_per_m2": 0.93, "asymmetry": 0.97, "isotope": "61Ni", "quadrupole_coupling_size_MHz": 3.66, "highest_NQR_line_MHz": 2.1}, "V1": {"Vzz_1e21_V_per_m2": -7.86, "asymmetry": 0.51, "Vzz_axis": "at 67° to its shortest bond (to O)", "isotope": "51V", "quadrupole_coupling_size_MHz": 9.88, "highest_NQR_line_MHz": 2.06}, "V2": {"Vzz_1e21_V_per_m2": -6.95, "asymmetry": 0.83, "Vzz_axis": "at 72° to its shortest bond (to O)", "isotope": "51V", "quadrupole_coupling_size_MHz": 8.74, "highest_NQR_line_MHz": 1.73}, "V3": {"Vzz_1e21_V_per_m2": -9.8, "asymmetry": 0.25, "Vzz_axis": "at 61° to its shortest bond (to O)", "isotope": "51V", "quadrupole_coupling_size_MHz": 12.3, "highest_NQR_line_MHz": 2.62}, "V4": {"Vzz_1e21_V_per_m2": -3.72, "asymmetry": 0.2, "Vzz_axis": "at 45° to its shortest bond (to O)", "isotope": "51V", "quadrupole_coupling_size_MHz": 4.67, "highest_NQR_line_MHz": 0.998}, "V5": {"Vzz_1e21_V_per_m2": -8.56, "asymmetry": 0.31, "Vzz_axis": "at 56° to its shortest bond (to O)", "isotope": "51V", "quadrupole_coupling_size_MHz": 10.8, "highest_NQR_line_MHz": 2.28}, "P1": {"Vzz_1e21_V_per_m2": -3.09, "asymmetry": 0.35}, "P2": {"Vzz_1e21_V_per_m2": -3.41, "asymmetry": 0.38}, "P3": {"Vzz_1e21_V_per_m2": -2.14, "asymmetry": 0.69}, "P4": {"Vzz_1e21_V_per_m2": -3.35, "asymmetry": 0.51}, "P5": {"Vzz_1e21_V_per_m2": -2.16, "asymmetry": 0.65}, "P6": {"Vzz_1e21_V_per_m2": -3.33, "asymmetry": 0.55}, "O1": {"Vzz_1e21_V_per_m2": 9.82, "asymmetry": 0.25, "isotope": "17O", "quadrupole_coupling_size_MHz": 6.08, "highest_NQR_line_MHz": 1.8}, "O2": {"Vzz_1e21_V_per_m2": 9.69, "asymmetry": 0.62, "isotope": "17O", "quadrupole_coupling_size_MHz": 6.0, "highest_NQR_line_MHz": 1.69}, "O3": {"Vzz_1e21_V_per_m2": 10.2, "asymmetry": 0.58, "isotope": "17O", "quadrupole_coupling_size_MHz": 6.34, "highest_NQR_line_MHz": 1.8}, "O4": {"Vzz_1e21_V_per_m2": 10.1, "asymmetry": 0.18, "isotope": "17O", "quadrupole_coupling_size_MHz": 6.28, "highest_NQR_line_MHz": 1.87}, "O5": {"Vzz_1e21_V_per_m2": 9.68, "asymmetry": 0.18, "isotope": "17O", "quadrupole_coupling_size_MHz": 5.99, "highest_NQR_line_MHz": 1.79}, "O6": {"Vzz_1e21_V_per_m2": 9.68, "asymmetry": 0.63, "isotope": "17O", "quadrupole_coupling_size_MHz": 5.99, "highest_NQR_line_MHz": 1.68}, "O7": {"Vzz_1e21_V_per_m2": 10.2, "asymmetry": 0.45, "isotope": "17O", "quadrupole_coupling_size_MHz": 6.3, "highest_NQR_line_MHz": 1.82}, "O8": {"Vzz_1e21_V_per_m2": 9.86, "asymmetry": 0.25, "isotope": "17O", "quadrupole_coupling_size_MHz": 6.1, "highest_NQR_line_MHz": 1.81}, "O9": {"Vzz_1e21_V_per_m2": 10.0, "asymmetry": 0.08, "isotope": "17O", "quadrupole_coupling_size_MHz": 6.2, "highest_NQR_line_MHz": 1.86}, "O10": {"Vzz_1e21_V_per_m2": 9.31, "asymmetry": 0.66, "isotope": "17O", "quadrupole_coupling_size_MHz": 5.76, "highest_NQR_line_MHz": 1.61}, "O11": {"Vzz_1e21_V_per_m2": 9.62, "asymmetry": 0.55, "isotope": "17O", "quadrupole_coupling_size_MHz": 5.95, "highest_NQR_line_MHz": 1.7}, "O12": {"Vzz_1e21_V_per_m2": 10.1, "asymmetry": 0.26, "isotope": "17O", "quadrupole_coupling_size_MHz": 6.25, "highest_NQR_line_MHz": 1.85}, "O13": {"Vzz_1e21_V_per_m2": 9.91, "asymmetry": 0.13, "isotope": "17O", "quadrupole_coupling_size_MHz": 6.13, "highest_NQR_line_MHz": 1.83}, "O14": {"Vzz_1e21_V_per_m2": 9.56, "asymmetry": 0.63, "isotope": "17O", "quadrupole_coupling_size_MHz": 5.92, "highest_NQR_line_MHz": 1.66}, "O15": {"Vzz_1e21_V_per_m2": 9.36, "asymmetry": 0.64, "isotope": "17O", "quadrupole_coupling_size_MHz": 5.79, "highest_NQR_line_MHz": 1.63}, "O16": {"Vzz_1e21_V_per_m2": 10.0, "asymmetry": 0.25, "isotope": "17O", "quadrupole_coupling_size_MHz": 6.2, "highest_NQR_line_MHz": 1.84}, "O17": {"Vzz_1e21_V_per_m2": 9.85, "asymmetry": 0.14, "isotope": "17O", "quadrupole_coupling_size_MHz": 6.1, "highest_NQR_line_MHz": 1.82}, "O18": {"Vzz_1e21_V_per_m2": 9.4, "asymmetry": 0.6, "isotope": "17O", "quadrupole_coupling_size_MHz": 5.82, "highest_NQR_line_MHz": 1.65}, "O19": {"Vzz_1e21_V_per_m2": 9.46, "asymmetry": 0.65, "isotope": "17O", "quadrupole_coupling_size_MHz": 5.86, "highest_NQR_line_MHz": 1.64}, "O20": {"Vzz_1e21_V_per_m2": 9.74, "asymmetry": 0.18, "isotope": "17O", "quadrupole_coupling_size_MHz": 6.03, "highest_NQR_line_MHz": 1.8}, "O21": {"Vzz_1e21_V_per_m2": 10.0, "asymmetry": 0.18, "isotope": "17O", "quadrupole_coupling_size_MHz": 6.21, "highest_NQR_line_MHz": 1.85}, "O22": {"Vzz_1e21_V_per_m2": 9.96, "asymmetry": 0.35, "isotope": "17O", "quadrupole_coupling_size_MHz": 6.16, "highest_NQR_line_MHz": 1.81}, "O23": {"Vzz_1e21_V_per_m2": 9.19, "asymmetry": 0.58, "isotope": "17O", "quadrupole_coupling_size_MHz": 5.69, "highest_NQR_line_MHz": 1.61}, "O24": {"Vzz_1e21_V_per_m2": 9.78, "asymmetry": 0.17, "isotope": "17O", "quadrupole_coupling_size_MHz": 6.05, "highest_NQR_line_MHz": 1.81}}}, "ground_state": {"method": "r²SCAN+U", "program": "our DFT code", "energy_above_hull_meV_per_atom": 62, "magnetic_order": "ferrimagnetic", "kind_of_order_is_decided_in_this_method": false}, "notes_on_the_results": {"notes": ["By Löwdin's projections, V1's d orbitals hold 3.12 electrons, and dxy + dx²−y² − (dxz + dyz)/2 − dz² is −0.45, with z along the axis of Vzz; V3's d orbitals hold 3.09 electrons, and dxy + dx²−y² − (dxz + dyz)/2 − dz² is −0.62, with z along the axis of Vzz; V5's d orbitals hold 3.11 electrons, and dxy + dx²−y² − (dxz + dyz)/2 − dz² is −0.55, with z along the axis of Vzz. These counts move charge from anions to cations, so they compare only between sites with like neighbours, and to about 0.03 electron. A positive imbalance makes Vzz more positive, but uneven p orbitals, which aren't counted, often outweigh it.", "Where the asymmetry is near 1, Vzz's sign and axis say little.", "The remaining notes are on the crystal's structure and ground state.", "The crystal's structure is within 0.1 Å of space group R3.", "The crystal's relaxation began in space group R3 with 36 atoms in the primitive cell, and didn't keep that symmetry.", "The magnetic order is undecided, since the lowest states are too close to rank with confidence.", "The electrons with a U may settle in several states, and this is the lowest that a search found in this cell."]}, "run_times": {"this_property": ["Our DFT code, r²SCAN+U single point with electric field gradients (36 atoms, 192 k-points, spin-polarised): 6.8 min on 16 vCPUs (AMD EPYC).", "Our DFT code, r²SCAN+U single point (36 atoms, 192 k-points, spin-polarised): 7.7 min on 16 vCPUs (AMD EPYC).", "Together these used 3.9 vCPU-hours."]}}